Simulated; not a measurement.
{"formula": "La5SnSe4", "space_group": "I4/m", "property": "plasma frequency and Fermi velocity", "method": {"name": "r²SCAN+rVV10", "program": "Our DFT code and BoltzTraP2 26.3.1", "known_error": "In our tests on 28 metals, its plasma frequencies missed the measured ones by 13% in the median and were mostly too high, most of all in the magnets Fe and FeSn, at 1.7 and 2.6 times the measured."}, "notes": ["BoltzTraP2 interpolated the bands from 282 irreducible k-points. The sums over the Fermi surface are at 300 K, without spin–orbit coupling. The plasma frequency is Drude's, unscreened. All electrons are taken to have one mean free path λ, which isn't calculated. Correlations that make electrons heavier are left out."], "structure": {"cell": {"a": 9.788, "c": 6.189}, "sites": [["La", "2a", 0, 0, 0], ["La", "8h", 0.195, 0.3982, 0], ["Sn", "2b", 0, 0, 0.5], ["Se", "8h", 0.1029, 0.6995, 0]], "relaxed_in": "r²SCAN+rVV10", "starting_structure": "a calculated one from the Alexandria database"}, "values": {"plasma_frequency_eV": 3.85, "rms_fermi_velocity_1e5_m_per_s": 6.03, "resistivity_times_mean_free_path_1e-16_ohm_m2": 20.7, "lowest_plasma_frequency_eV": 3.71, "highest_plasma_frequency_eV": 4.13, "resistivity_times_mean_free_path_along_best_axis_1e-16_ohm_m2": 17.8, "resistivity_times_mean_free_path_along_worst_axis_1e-16_ohm_m2": 22.6}, "ground_state": {"method": "r²SCAN+rVV10", "program": "our DFT code", "energy_above_hull_meV_per_atom": 2, "magnetic_order": "none"}, "repeats": [{"of": "a sum over the Fermi surface", "report": ["Fermi surface at 300 K, on the structure that our DFT code relaxed, by BoltzTraP2 on VASP's bands in r²SCAN+rVV10 without spin–orbit coupling.", "The plasma frequency is 3.71 eV in the ab plane and 4.13 along c, with a root mean square of 3.85. The root-mean-square velocity is 6.03 × 10⁵ m/s. On its own k-mesh and at 300 K, this sum has 0.46 states per eV and atom at the Fermi level.", "With one mean free path for all electrons, the resistivity times that path is 22.6 × 10⁻¹⁶ Ω m² in the ab plane and 17.8 along c, with a harmonic mean of 20.7.", "Each run chooses its own uniform k-mesh, which here has 2,048 points, so part of any difference from another run may be the mesh's."], "run_times": {"this_calculation": ["BoltzTraP2, band interpolation and Boltzmann transport, 3 runs (10 atoms, 5 bands): from 4 s (42 irreducible k-points) to 5 s (282 irreducible k-points) on 4 vCPUs, summing to 13 s."]}}], "notes_on_the_results": {"notes": ["The plasma frequency is 3.71 eV in the ab plane and 4.13 along c, with a root mean square of 3.85. On their own k-mesh, these sums have 0.46 states per eV and atom at the Fermi level.", "The resistivity times λ is 22.6 × 10⁻¹⁶ Ω m² in the ab plane and 17.8 along c, with a harmonic mean of 20.7."]}, "run_times": {"this_property": ["Our DFT code, r²SCAN+rVV10 single point with band energies, 5 runs (10 atoms, 160 k-points): from 13 s (bands at 42 k-points) to 35 s (bands at 320 k-points) on 16 vCPUs (AMD EPYC), summing to 1.9 min.", "BoltzTraP2, band interpolation and Boltzmann transport, 3 runs (10 atoms, 6 bands): from 3 s (42 irreducible k-points) to 4 s (282 irreducible k-points) on 4 vCPUs (Intel Xeon), summing to 11 s.", "Together these used 31 vCPU-minutes."]}}